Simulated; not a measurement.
{"formula": "HfOS", "space_group": "P2_13", "property": "point defect", "of": {"defect": "S on O's site"}, "method": {"name": "r²SCAN supercell at one k-point, searched from several starting structures in PBEsol, relaxed in VASP, given its energies by single points in our DFT code, corrected for its size, and set against HSE06's band edges", "program": "VASP 6.6.1 for the supercells' structures, with our DFT code for their energies, our DFT code for the band edges and the permittivity, and pydefect 0.10.1 for the correction", "known_error": "This sort of defect wasn't checked systematically, but donors' levels deeper than 0.1 eV were 0.4 eV from measured ones on average, and anion vacancies' 0.6 eV; formation energies were 0.5 eV off for Schottky and Frenkel pairs, nearly all in halides, and a like calculation of neutral oxygen vacancies was 0.8 eV off. All those tests but the oxygen vacancies' had VASP's energies for the supercells, and not our DFT code's. The cells weren't relaxed again in our DFT code, which would usually change the energies only slightly. A capture's relaxation and emission peak are more sensitive to that."}, "notes": ["The remaining notes are on the crystal's structure and ground state.", "The gap in r²SCAN is typically 20 to 30% too narrow, by our tests.", "With spin–orbit coupling a gap in r²SCAN is usually too narrow, so it needn't be nearer the real one than the gap without."], "caution": "The crystal's structure or ground state is in some doubt; see the notes after the results.", "structure": {"cell": {"a": 5.681}, "sites": [["Hf", "4a", 0.32, 0.32, 0.32], ["O", "4a", 0.9048, 0.9048, 0.9048], ["S", "4a", 0.5812, 0.5812, 0.5812]], "relaxed_in": "r²SCAN", "starting_structure": "a calculated one from the Materials Project"}, "values": {"host_band_gap_eV": 4.01, "stable_charges": [4, 2, 1, 0], "further_charges_may_be_stable": true, "transition_levels": [{"charges": "+4/+2", "above_valence_band_eV": 0.4, "below_conduction_band_eV": 3.62}, {"charges": "+2/+1", "above_valence_band_eV": 0.64, "below_conduction_band_eV": 3.37}, {"charges": "+1/0", "above_valence_band_eV": 0.84, "below_conduction_band_eV": 3.17}], "formation_energy_with_fermi_level_at_valence_band_top_eV": {"+4": null, "+3": 0.43, "+2": null, "+1": 0.89, "0": 1.73, "-1": 5.79}, "formation_energy_with_fermi_level_in_mid_gap_eV": 1.73, "growth_for_these_energies": {"favours_the_defect": "most", "chemical_potentials_from_elements_at_0_K_eV": {"S": 0.0, "O": -3.01}, "in_equilibrium_with": ["solid HfS₂ from the Materials Project"]}, "opposite_growth": {"chemical_potentials_from_elements_at_0_K_eV": {"S": 0.0, "O": -2.98}, "in_equilibrium_with": ["solid HfO₂ from the Materials Project"], "adds_to_formation_energy_eV": 0.02}, "unpaired_electrons": {"+4": null, "+2": null, "+1": 1, "0": 0}, "capture_of_a_carrier": {"charge_before": 1, "captures": "electron", "zero_phonon_line_eV": 3.17, "relaxation_energy_eV": 0.41, "mean_phonon_energy_meV": 34, "huang_rhys_factor": null, "classical_barrier_to_nonradiative_capture_eV": null, "emission_peak_if_radiative_eV": 2.76, "emission_width_at_300_K_eV": 0.37}}, "ground_state": {"method": "r²SCAN", "program": "our DFT code", "energy_above_hull_meV_per_atom": 0, "magnetic_order": "none"}, "notes_on_the_results": {"notes": ["Charges from +4 to −2 were calculated, in a supercell of 48 atoms whose images lie 9.8 Å apart. There, at one mean-value k-point, away from Γ, VASP relaxed 20 defect structures with PBEsol, and then, with r²SCAN, the best at each charge that the defect held. A relaxation stops, often at its first step in the second functional, once it is predicted to gain under 4 meV more in the first or 8 meV in the second, and that gain is counted. One that runs out of steps may have up to 50 meV left. The size correction (after Kumagai and Oba) uses a static permittivity of 15.4.", "Aligned by the mean electrostatic potential, HSE06's valence-band top lies 0.40 eV below r²SCAN's, and its conduction-band bottom 0.33 eV above r²SCAN's, whose gap is 3.28 eV with the supercell's settings. These values leave out spin–orbit coupling, which narrows the ground state's gap by 0.11 eV. Unless it is said below, a deep level stays put while those edges move, so its depth changes by that edge's shift.", "The formation energies and levels are from single points in our DFT code with r²SCAN, at the same k-point, on the structures that VASP relaxed: the perfect cell's and the defect's at charges of +4, +3, +2, +1, 0 and −1, and also as the trapped hole distorts it. The elements' energies are our DFT code's too, as the chemical potentials are. The structures, the spins, the orbitals that decide which states count and the relaxation that follows a capture are VASP's. So are r²SCAN's own gap and band edges above.", "The level (+4/+2) takes more than one electron at once (negative U), and there the charge +3 lies 0.57 eV higher. No negative state was found to be stable in the gap (though the crossing (0/−1) lies only 0.04 eV inside the conduction band).", "At a charge of 0, it has 3 Hf at 2.39 Å, where O had 3 Hf at 2.08 Å. At a charge of +1, with one unpaired electron and 40% of the atoms' spin on one S, it has 3 Hf at 2.44 Å and 3 S at 2.88 to 2.92 Å, where O had 3 Hf at 2.08 Å and 2 S at 3.09 Å, and lies 0.3 Å off the site. At a charge of +2, it has 1 S at 2.11 Å and 2 Hf at 2.45 to 2.49 Å, where O had 3 Hf at 2.08 Å (of which 1 Hf is now 2.62 Å away), and lies 0.7 Å off the site. At a charge of +4, it has 2 S at 2.06 to 2.09 Å, where O had 3 Hf at 2.08 Å (of which 3 Hf are now 2.58 to 3.60 Å away), and lies 1.4 Å off the site, and one Hf atom has moved 1.2 Å away from the defect's site.", "At a charge of +1 the defect can capture an electron from the conduction-band bottom, which frees 3.17 eV. The atoms then move, by 2.0 amu^½ Å in mass-weighted distance, and give 0.41 eV to phonons, so the emission peaks at 2.76 eV. Of that relaxation, 0.16 eV is the correction for the cell's size, mostly for the ions' polarisation beyond it. The motion and its forces are only those within the cell. By the forces that set off that motion, the phonons' mean energy is 34 meV. That makes the band 0.28 eV wide at half its height in the cold, and 0.37 eV at 300 K. The classical barrier to capture and the Huang–Rhys factor are too sensitive to the small forces that were left on the initial structure to be given. Any error in HSE06's gap passes into these energies. Stiff modes rule the phonons' mean energy, so a Huang–Rhys factor made from it would be a lower bound. In our tests in GaN, this method's emission peaks were 0.15 to 0.9 eV too low.", "O₂ is taken as no richer than at 1000 K and 1 bar, and all else is at 0 K. With the Fermi level near enough to the valence-band top its energy is below zero, so it would form until it had pushed the Fermi level back.", "At a charge of −1, where it isn't stable, the last carriers may be the band's own, which only so small a cell holds near the defect. The size correction reaches 2.5 eV, so the energy at a charge of +4 is less sure. The level (+4/+2) lies inside r²SCAN's own valence band, and would leave the gap if it moved with that edge to HSE06's. The charge +1 is stable by only 0.10 eV, which is within this method's error, so it may not be stable at all. No charge more positive than +4 was calculated, though it may reach one, so a level may be missing, and the formation energy too high. An electron that might trap itself beside it wasn't sought. Only the nearest neighbours are listed, so longer bonds may be left out. HSE06 often makes so wide a gap too narrow, by a few tenths of an eV or, in the widest, by over 2 eV, so levels may lie further from one edge or both than is given, and one just inside the true gap may be missed. The edges' error also passes into the formation energies of charged states, and of those with a shallow or localised carrier.", "With two or more holes, this defect may have a lower structure than the search found, since the atoms around it can then bond or move in more ways than were tried. So the values that this is likeliest to change aren't given, and the others are for the structures that were found.", "The remaining notes are on the crystal's structure and ground state.", "Learned potentials relaxed some other structures of this formula and put them higher, and DFT didn't calculate them, so one may still be lower."]}, "run_times": {"this_property": ["Our DFT code, r²SCAN single point, 9 runs: from 14 s (12 atoms, 54 k-points) to 36 s (48 atoms, 1 k-point, spin-polarised, charged cell) on 4 vCPUs (Intel Xeon), summing to 3.5 min.", "Our DFT code, HSE06 single point with band energies (12 atoms, 32 k-points, bands at 2 k-points): 25 s on 16 vCPUs (AMD EPYC).", "Our DFT code, r²SCAN single point with band energies, 2 runs (12 atoms, 5×5×5 k-mesh): 9 s (bands at 4 k-points) and 20 s (bands at 14 k-points) on 4 vCPUs.", "Our DFT code, r²SCAN DFPT Γ-point phonons, permittivity and Born charges with their ground state (12 atoms, 54 k-points, further k-points of its own for the field's response): 19 s on 16 vCPUs (AMD EPYC).", "pydefect, finite-size charge corrections, 31 runs: 2 to 5 s each on 4 vCPUs, summing to 95 s.", "Its runs, timed or not, include those on the perfect crystal, and any on an element, but not those behind its hull of competing phases."]}}